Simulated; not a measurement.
{"formula": "SrMnF6", "space_group": "R-3m", "property": "thermal expansion", "method": {"name": "harmonic phonons by finite displacements in r²SCAN+U", "program": "Our DFT code for the forces and phonopy 4.13 for the interpolation, with our own scripts for the force constants and sums", "known_error": "In our tests of r²SCAN, 11 of 136 crystals with a measured structure had an imaginary mode, and in 7 crystals whose lowest mode was at 20i to 73i cm⁻¹, VASP's lay within 9 cm⁻¹ of it."}, "notes": ["The remaining notes are on the crystal's structure and ground state.", "In our tests on five chlorides and bromides, the gap in r²SCAN with a U was up to 1.5 eV too narrow. We have tested no fluoride, whose gap may be several eV too narrow.", "r²SCAN+U can choose the wrong magnetic order, or give one to a crystal that really has none."], "caution": "Some of these results are doubtful; see the notes after them.", "structure": {"cell": {"a": 7.116, "c": 6.776}, "sites": [["Sr", "3a", 0, 0, 0], ["Mn", "3b", 0, 0, 0.5], ["F", "18h", 0.1168, 0.8832, 0.6614]], "relaxed_in": "r²SCAN+U (U = 1.7 eV on Mn)", "starting_structure": "a calculated one from the Materials Cloud three-dimensional crystals database, as copied in the data set Massive Atomic Diversity"}, "values": {"mean_linear_expansion_at_300_K_1e-6_per_K": null}, "ground_state": {"method": "r²SCAN+U", "program": "our DFT code", "energy_above_hull_meV_per_atom": 0, "magnetic_order": "ferromagnetic", "kind_of_order_is_decided_in_this_method": false}, "notes_on_the_results": {"notes": ["No expansion was calculated, since the quasi-harmonic approximation needs every phonon to be real.", "There are imaginary modes at 1 of the 6 wavevectors that were calculated. The lowest calculated mode is 45i cm⁻¹ at Γ. It has 100% of its kinetic energy on F, and moves the atoms mostly perpendicular to c. F moves furthest. So the crystal would distort at 0 K, unless zero-point motion prevents it. Heat can make such a structure stable, which harmonic phonons can't show.", "The remaining notes are on the crystal's structure and ground state.", "The magnetic order is undecided, since the lowest states are too close to rank with confidence.", "The gap depends on the order: in r²SCAN+U and on the same k-points, another state, with opposed spins and no net moment, has a gap that is 0.13 eV wider."]}, "run_times": {"this_property": ["Our DFT code, r²SCAN+U single point, 9 runs (8 atoms, 128 k-points, spin-polarised): 10 to 24 s each on 4 vCPUs (AMD EPYC), summing to 3.3 min.", "Our DFT code, r²SCAN+U single point, 30 runs (spin-polarised): from 10 s (16 atoms, 64 k-points) to 40 s (32 atoms, 32 k-points) on 16 vCPUs (AMD EPYC), summing to 9.9 min.", "Our DFT code, PBEsol+U single point, 2 runs (8 atoms, spin-polarised): 5 s (100 k-points) and 7 s (432 k-points) on 4 vCPUs (AMD EPYC).", "Our DFT code, PBEsol+U relaxation (8 atoms, 100 k-points, spin-polarised, 5 steps): 10 s on 4 vCPUs (AMD EPYC).", "Our DFT code, PBEsol+U single point with band energies, 3 runs (8 atoms, 432 k-points, spin-polarised): from 10 s (bands at 11 k-points) to 11 s (bands at 31 k-points) on 4 vCPUs (AMD EPYC), summing to 32 s.", "Our DFT code, PBEsol+U DFPT permittivity and Born charges with their ground state (8 atoms, 100 k-points, 192-point k-mesh for the field's response in a reduced basis, 960-point k-mesh for the sum of the electric susceptibility, spin-polarised): 3.4 min on 4 vCPUs (AMD EPYC).", "phonopy, phonon spectrum and thermal properties from given force constants (8 atoms): 3 s on 4 vCPUs (AMD EPYC).", "phonopy, phonon density of states from given force constants (8 atoms): 2 s on 4 vCPUs (AMD EPYC).", "Together these used 3.1 vCPU-hours."]}}